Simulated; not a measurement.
{"series": "Core levels after a step on bare Ge(100), with buckled dimers (p(2×2)): ZrL₄ dissociates at its bond to L", "what_changes": "the ligand L", "about": "These values are gathered from the members' own records, and the series may have further members that aren't given here. A pair of members is compared in the methods that have both. The methods disagree on it if two put it in opposite orders, each by more than any stated margin, and it's otherwise too close to tell if one is within that margin. Signs are counted likewise. A percentage is null where the mean size is within the margin. Agreement between methods doesn't show that they're right.", "quantities": [{"quantity": "Zr 3d5/2 binding energy from the clean face's vacuum level, in eV", "methods_and_checks": ["Plane-wave PAW DFT in VASP 6.6.1, as the difference of total energies with and without a core hole, corrected on a surface for the hole's periodic images. Each functional takes the same structure, which r²SCAN+rVV10 in our DFT code relaxed, mostly from a learned potential's proposal. Each element's binding energies are tied to one measured line, so the functionals' agreement on their size shows little, and it's their changes between members that test them. The runs have a frozen core, and on our test molecules r²SCAN's 2p shifts of Al, Si, P and S were on average 6 to 7% larger than all-electron PySCF's, by up to 0.6 eV, and some metals' were off by as large a share or more. A small shift whose initial- and final-state parts nearly cancel can be off by a larger one. A member with unlike atoms of an element gives the sort that its note names. Unless the quantity names an element, that atom can be of another element from one member to the next, as the one that binds comes first. Outside metals each face has its own zero, its vacuum level, so a change of binding energy between faces includes that of their potentials, and spectra wouldn't show it as it stands. Members can differ in their site and coverage, and their own records have the known errors."], "members": [{"member": "Cl", "note": "3d5/2 of Zr in Cl3Zr, bonded to 3 Cl, and to 3 Ge of the surface; its own record has a doubt; its sort is unchecked against measurements. Its energy was slow to settle, probably as electrons drifted into a level that the hole pulls down, so every functional's value may include some or all of that transfer.", "r²SCAN": 185.59, "HSE06": 185.45, "PBEsol": 185.25}, {"member": "NMe₂", "note": "3d5/2 of Zr in C6H18N3Zr, bonded to 3 N, and to 2 Ge of the surface; its own record has a doubt; its sort is unchecked against measurements. Its energy was slow to settle, probably as electrons drifted into a level that the hole pulls down, so every functional's value may include some or all of that transfer.", "r²SCAN": 185.4, "HSE06": 185.29, "PBEsol": 185.05}], "agreement": {"margin": 0.1, "all methods": {"on_each_member's_sign": {"agree": 2, "disagree": 0}, "on_each_pair's_order": {"agree": 1, "disagree": 0}}, "HSE06 against r²SCAN": {"on_each_member's_sign": {"agree": 2, "disagree": 0}, "on_each_pair's_order": {"agree": 1, "disagree": 0}, "mean_difference": -0.125, "mean_absolute_difference_as_percent_of_the_mean_size": 0.1, "mean_absolute_difference_in_changes_between_members_as_percent_of_their_mean_size": 15.8}, "PBEsol against r²SCAN": {"on_each_member's_sign": {"agree": 2, "disagree": 0}, "on_each_pair's_order": {"agree": 1, "disagree": 0}, "mean_difference": -0.345, "mean_absolute_difference_as_percent_of_the_mean_size": 0.2, "mean_absolute_difference_in_changes_between_members_as_percent_of_their_mean_size": 5.3}}}, {"quantity": "shift from the substrate's own line, of a surface atom that the species has changed, in eV", "methods_and_checks": ["Plane-wave PAW DFT in VASP 6.6.1, as the difference of total energies with and without a core hole, corrected on a surface for the hole's periodic images. Each functional takes the same structure, which r²SCAN+rVV10 in our DFT code relaxed, mostly from a learned potential's proposal. Each element's binding energies are tied to one measured line, so the functionals' agreement on their size shows little, and it's their changes between members that test them. The runs have a frozen core, and on our test molecules r²SCAN's 2p shifts of Al, Si, P and S were on average 6 to 7% larger than all-electron PySCF's, by up to 0.6 eV, and some metals' were off by as large a share or more. A small shift whose initial- and final-state parts nearly cancel can be off by a larger one. A member with unlike atoms of an element gives the sort that its note names. Unless the quantity names an element, that atom can be of another element from one member to the next, as the one that binds comes first. Outside metals each face has its own zero, its vacuum level, so a change of binding energy between faces includes that of their potentials, and spectra wouldn't show it as it stands. Members can differ in their site and coverage, and their own records have the known errors."], "members": [{"member": "Cl", "note": "3d5/2 of surface Ge bonded to 3 Ge, and to Cl of the species; its sort is unchecked against measurements", "r²SCAN": 0.43, "HSE06": 0.5, "PBEsol": 0.36}, {"member": "NMe₂", "note": "3d5/2 of surface Ge bonded to 3 Ge, and to N of the species; its sort is unchecked against measurements", "r²SCAN": 0.13, "HSE06": 0.15, "PBEsol": 0.1}], "agreement": {"margin": 0.1, "all methods": {"on_each_member's_sign": {"agree": 1, "disagree": 0, "too_close_to_tell": 1}, "on_each_pair's_order": {"agree": 1, "disagree": 0}}, "HSE06 against r²SCAN": {"on_each_member's_sign": {"agree": 2, "disagree": 0}, "on_each_pair's_order": {"agree": 1, "disagree": 0}, "mean_difference": 0.045, "mean_absolute_difference_as_percent_of_the_mean_size": 16.1, "mean_absolute_difference_in_changes_between_members_as_percent_of_their_mean_size": 16.7}, "PBEsol against r²SCAN": {"on_each_member's_sign": {"agree": 1, "disagree": 0, "too_close_to_tell": 1}, "on_each_pair's_order": {"agree": 1, "disagree": 0}, "mean_difference": -0.05, "mean_absolute_difference_as_percent_of_the_mean_size": 17.9, "mean_absolute_difference_in_changes_between_members_as_percent_of_their_mean_size": 13.3}}}]}